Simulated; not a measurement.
{"material": "amorphous SiO₂/largely crystalline HfO₂ with an oxide layer of 75% Ti and 25% Nb", "family": "dipole layers between amorphous silica and largely crystalline hafnia", "design": {"dopant": "Ti", "codopant": "Nb", "share": 25}, "added_cations_1e14_per_cm2": {"Nb": 1.81, "Ti": 5.44}, "method": "Learned potentials made this structure. NEP89 quenched the two films, and PET-MAD relaxed them, and then, with every mass set to 25 u, melted the middle of the stack at 5000 K, held it at 3200 K for 4.5 ps, cooled it to 1400 K in 9 ps and then to 100 K, and relaxed it. r²SCAN at 500 eV (PAW, Γ point, dipole correction) then relaxed it for up to 12 steps, towards 0.12 eV/Å. Atoms tagged 0 stayed where the potentials put them, and those tagged 2 moved as one body. The undoped stacks' and crystalline oxides' values were calculated beforehand in the DFT code, with the same PAW files. A threshold shift is the vacuum step of a blank, which is the same stack with a layer of HfO₂, less this stack's.", "check_against_measurements": "This method missed its check: for six elements, differences between mean shifts were 0.32 V off, where 0.25 was allowed and predicting no change gives 0.44. That supports a large change's direction, and not its size. The other quantities are unchecked. No measured shift was compared for Nb. Measured with Ti alone, in other stacks: about +0.25 V for 1 nm of its oxide (Maeng et al., Applied Physics Letters 96, 082905, 2010).", "limits": "There is no silicon channel, gate metal or fixed charge, and the layer was put at the interface by hand. The potentials have no explicit long-range electrostatics. PET-MAD's energies favour large dipoles more than r²SCAN's do, so it probably exaggerates differences between layers. The slab's free faces can set its gap. The melt's height is fixed by an assumed volume for each oxide, which the added thickness mostly repeats.", "note": "This is one small glass. Its step scatters from glass to glass by 0.6 to 1.2 V, depending on the layer, so only the mean of many is a prediction. A state's shares are as the DFT code divides it among the atoms, and another division would give other shares.", "zero_of_the_shifts": "The blank only adds HfO₂ to HfO₂, which should shift nothing, yet its vacuum step lies 0.26 ± 0.05 V from that of the stack with no layer, for an unknown cause. So the zero of these shifts is unsure by about that much, and those from the blank were mostly more negative than the measured ones. This layer's mean shift is negative from the blank and positive from the stack with no layer, so the calculation doesn't show which way it moves a threshold.", "threshold_shift_of_all_cells_V": {"mean": -0.107, "standard_error": 0.066, "cells": 125, "mean_from_the_stack_with_no_layer": 0.155}, "r2SCAN": {"vacuum_step_hafnia_less_silica_eV": -0.978, "slab_gap_eV": 2.934, "highest_filled_state_shares": {"O": 0.95, "Si": 0.01, "Hf": 0.03, "Nb": 0.0, "Ti": 0.02}, "lowest_empty_state_shares": {"O": 0.21, "Si": 0.0, "Hf": 0.01, "Nb": 0.01, "Ti": 0.77}, "threshold_shift_V": -0.607, "largest_force_left_eV_per_angstrom": 0.117, "dopants": {"Nb": {"effective_coordination_number": 4.45, "oxygen_bond_angstrom": 1.888, "share_of_its_oxygens_on_Si": 0.38, "share_of_its_oxygens_on_Hf": 0.38}, "Ti": {"effective_coordination_number": 4.09, "oxygen_bond_angstrom": 1.847, "share_of_its_oxygens_on_Si": 0.32, "share_of_its_oxygens_on_Hf": 0.55}}, "Si_O_Si_bridges": 42, "oxygens_on_one_Si": 12, "O_O_bonds": 0}, "structure_from_the_learned_potentials": {"cell_angstrom": [10.5, 10.5, 29.0], "elements": "O O Si O O O O Si O O O Si O O O Si O Si Si O O O O O O O Si O Si Si O O O Si O O Si O Si O Si O O O O Si O O Si O Si O O O O Si O O Si O O Si Si O O Si Si O Si Si O O O Hf O Hf O Hf Hf Hf Hf Hf O O O O O Hf O O O O O O O Hf O Hf O Hf O Hf O O Hf O Hf O Hf O O O Hf O O O O Hf O O O O O Hf O Hf Hf O O O Hf O Hf O O O O Hf O Hf O O O O O Nb Ti O O O O Ti Ti O O O O O O O Nb Ti O Ti O Ti O O O", "tags": "0111011001111001111101001101100101010000011001100000110001111011000011011112221212222212111212112221222111221211112221221212112112111111222221211111111111111111111111111", "positions_angstrom": [[8.967, 6.445, 8.19], [10.396, 10.041, 12.938], [1.224, 3.373, 11.899], [5.146, 6.637, 9.825], [9.405, 0.626, 8.076], [9.838, 6.906, 12.003], [9.131, 4.993, 10.308], [9.169, 3.607, 6.322], [5.308, 5.463, 5.363], [4.831, 2.613, 13.23], [7.113, 10.104, 12.342], [8.54, 6.164, 11.309], [3.545, 7.708, 11.503], [7.286, 8.563, 7.954], [1.901, 3.538, 7.603], [0.843, 0.3, 11.871], [8.706, 0.683, 10.632], [2.004, 4.337, 9.0], [9.655, 10.478, 9.536], [2.869, 9.421, 9.668], [4.008, 9.13, 7.443], [3.569, 4.762, 9.18], [6.119, 5.39, 7.795], [0.86, 5.498, 8.864], [4.664, 10.27, 11.319], [6.888, 9.061, 14.84], [3.455, 10.267, 8.439], [7.963, 2.025, 12.957], [3.332, 9.303, 11.208], [6.698, 5.622, 6.244], [3.082, 10.198, 5.281], [0.579, 0.155, 10.275], [2.336, 0.606, 7.615], [0.183, 9.432, 14.425], [7.866, 4.524, 5.896], [0.761, 1.874, 12.205], [9.377, 0.523, 6.45], [7.292, 7.122, 5.888], [1.704, 3.716, 6.001], [3.676, 7.601, 5.148], [1.979, 0.696, 6.02], [2.256, 10.056, 12.124], [7.687, 5.554, 12.547], [3.804, 6.419, 7.327], [4.608, 0.813, 8.961], [4.12, 3.508, 12.106], [6.423, 1.668, 10.822], [8.884, 2.026, 5.997], [8.414, 7.812, 8.865], [9.402, 3.874, 7.907], [4.685, 5.792, 8.518], [0.396, 0.261, 5.872], [1.477, 3.519, 10.3], [4.666, 5.057, 11.908], [2.661, 4.949, 5.438], [9.754, 5.168, 8.812], [0.123, 4.007, 5.639], [2.613, 3.678, 12.673], [7.588, 1.016, 11.742], [9.003, 3.102, 15.176], [7.833, 7.27, 10.318], [7.172, 8.71, 6.32], [7.628, 2.51, 14.489], [4.039, 2.519, 10.81], [8.358, 9.813, 5.951], [4.127, 9.036, 5.826], [3.829, 6.07, 5.745], [2.122, 2.226, 5.444], [4.778, 6.629, 11.405], [4.936, 1.194, 10.5], [5.762, 9.239, 5.654], [9.539, 8.886, 9.256], [5.673, 4.389, 18.002], [7.141, 2.832, 18.394], [1.677, 9.022, 14.862], [3.829, 9.4, 22.318], [0.327, 5.518, 23.798], [2.076, 1.563, 23.421], [1.86, 0.03, 19.551], [7.324, 4.156, 22.328], [5.717, 5.477, 19.715], [2.077, 6.815, 23.426], [9.067, 5.566, 21.846], [7.329, 7.963, 23.852], [9.065, 0.315, 21.834], [0.327, 7.961, 23.848], [3.724, 9.584, 20.138], [0.326, 4.152, 22.323], [7.597, 9.681, 20.138], [1.86, 8.459, 18.745], [3.407, 1.605, 19.642], [5.58, 8.285, 22.037], [4.533, 0.771, 15.444], [2.076, 5.565, 21.842], [1.995, 1.558, 14.821], [8.544, 8.407, 18.969], [7.324, 2.71, 23.85], [7.326, 9.402, 22.318], [9.073, 3.039, 22.034], [3.291, 7.82, 14.926], [9.076, 8.285, 22.034], [0.325, 9.4, 22.319], [7.321, 0.268, 23.792], [0.346, 4.239, 20.222], [9.282, 5.332, 19.553], [10.331, 9.81, 19.818], [9.072, 1.565, 23.42], [5.575, 3.039, 22.036], [9.214, 1.02, 19.887], [5.578, 5.567, 21.844], [0.623, 2.764, 16.898], [4.603, 6.668, 18.578], [5.992, 10.4, 16.459], [5.762, 1.513, 17.846], [3.828, 0.266, 23.791], [2.078, 3.036, 22.031], [0.327, 2.709, 23.843], [5.274, 0.642, 19.698], [5.574, 0.316, 21.832], [3.827, 7.96, 23.848], [7.405, 4.283, 20.122], [2.077, 8.286, 22.034], [2.599, 6.875, 16.777], [5.578, 6.814, 23.43], [5.394, 9.673, 18.364], [4.022, 5.125, 16.92], [5.574, 1.561, 23.421], [6.722, 3.919, 14.507], [3.974, 4.296, 20.275], [0.318, 0.268, 23.791], [3.812, 8.398, 18.184], [7.081, 1.728, 20.066], [2.231, 3.333, 19.631], [0.241, 4.458, 12.592], [9.83, 7.948, 17.106], [0.686, 1.724, 19.778], [7.323, 5.519, 23.808], [9.075, 6.816, 23.43], [3.823, 2.708, 23.85], [3.827, 4.152, 22.325], [2.074, 0.313, 21.838], [7.621, 9.014, 17.221], [3.826, 5.518, 23.8], [10.14, 7.149, 19.508], [7.104, 1.365, 15.465], [9.923, 4.088, 16.49], [3.765, 2.148, 14.718], [4.401, 8.798, 16.318], [0.209, 5.409, 17.847], [1.936, 6.651, 13.646], [8.755, 1.672, 18.104], [6.011, 8.984, 13.216], [8.3, 8.081, 15.718], [10.176, 0.003, 15.545], [7.507, 6.738, 19.361], [7.583, 6.488, 15.305], [3.882, 3.584, 15.747], [1.982, 0.327, 17.572], [10.382, 5.441, 15.227], [4.783, 6.163, 14.984], [0.233, 6.136, 13.5], [0.762, 7.178, 17.862], [2.642, 4.286, 18.023], [1.042, 1.068, 16.225], [9.747, 8.063, 14.452], [6.479, 5.633, 14.078], [8.52, 4.336, 17.783], [5.859, 7.239, 12.485], [4.331, 9.055, 13.703]]}, "structure_after_r2SCAN": {"cell_angstrom": [10.5, 10.5, 29.0], "elements": "O O Si O O O O Si O O O Si O O O Si O Si Si O O O O O O O Si O Si Si O O O Si O O Si O Si O Si O O O O Si O O Si O Si O O O O Si O O Si O O Si Si O O Si Si O Si Si O O O Hf O Hf O Hf Hf Hf Hf Hf O O O O O Hf O O O O O O O Hf O Hf O Hf O Hf O O Hf O Hf O Hf O O O Hf O O O O Hf O O O O O Hf O Hf Hf O O O Hf O Hf O O O O Hf O Hf O O O O O Nb Ti O O O O Ti Ti O O O O O O O Nb Ti O Ti O Ti O O O", "tags": "0111011001111001111101001101100101010000011001100000110001111011000011011112221212222212111212112221222111221211112221221212112112111111222221211111111111111111111111111", "positions_angstrom": [[8.967, 6.445, 8.19], [10.486, 10.002, 12.856], [1.288, 3.364, 11.876], [5.159, 6.657, 9.803], [9.405, 0.626, 8.076], [9.956, 6.918, 11.914], [9.136, 4.984, 10.301], [9.169, 3.607, 6.322], [5.308, 5.463, 5.363], [4.94, 2.617, 13.167], [7.196, 10.156, 12.321], [8.619, 6.186, 11.299], [3.62, 7.732, 11.524], [7.286, 8.563, 7.954], [1.901, 3.538, 7.603], [0.921, 0.306, 11.814], [8.808, 0.704, 10.628], [2.009, 4.343, 8.992], [9.71, 10.47, 9.519], [2.928, 9.403, 9.68], [4.008, 9.13, 7.443], [3.572, 4.772, 9.176], [6.119, 5.39, 7.795], [0.86, 5.498, 8.864], [4.758, 10.294, 11.292], [7.016, 9.032, 14.779], [3.455, 10.267, 8.439], [8.033, 2.09, 12.882], [3.426, 9.328, 11.214], [6.698, 5.622, 6.244], [3.082, 10.198, 5.281], [0.656, 0.143, 10.218], [2.336, 0.606, 7.615], [0.29, 9.409, 14.342], [7.866, 4.524, 5.896], [0.809, 1.87, 12.169], [9.377, 0.523, 6.45], [7.292, 7.122, 5.888], [1.704, 3.716, 6.001], [3.676, 7.601, 5.148], [1.979, 0.696, 6.02], [2.363, 10.135, 12.1], [7.822, 5.6, 12.583], [3.804, 6.419, 7.327], [4.608, 0.813, 8.961], [4.2, 3.52, 12.069], [6.508, 1.672, 10.735], [8.884, 2.026, 5.997], [8.414, 7.812, 8.865], [9.402, 3.874, 7.907], [4.685, 5.792, 8.518], [0.396, 0.261, 5.872], [1.52, 3.501, 10.278], [4.726, 5.071, 11.875], [2.661, 4.949, 5.438], [9.754, 5.168, 8.812], [0.123, 4.007, 5.639], [2.691, 3.656, 12.634], [7.662, 1.056, 11.692], [9.127, 3.089, 15.101], [7.862, 7.276, 10.327], [7.172, 8.71, 6.32], [7.738, 2.521, 14.432], [4.128, 2.547, 10.766], [8.358, 9.813, 5.951], [4.127, 9.036, 5.826], [3.829, 6.07, 5.745], [2.122, 2.226, 5.444], [4.842, 6.643, 11.393], [5.005, 1.21, 10.469], [5.762, 9.239, 5.654], [9.552, 8.88, 9.248], [5.789, 4.363, 17.889], [7.265, 2.802, 18.294], [1.792, 9.008, 14.755], [3.943, 9.332, 22.194], [0.441, 5.451, 23.674], [2.19, 1.496, 23.297], [1.978, -0.002, 19.437], [7.438, 4.088, 22.204], [5.848, 5.443, 19.601], [2.191, 6.748, 23.302], [9.181, 5.498, 21.722], [7.443, 7.896, 23.729], [9.179, 0.248, 21.711], [0.441, 7.894, 23.725], [3.846, 9.539, 20.017], [0.44, 4.085, 22.199], [7.68, 9.62, 20.044], [1.986, 8.449, 18.627], [3.523, 1.564, 19.522], [5.694, 8.218, 21.913], [4.638, 0.774, 15.394], [2.19, 5.497, 21.719], [2.088, 1.523, 14.72], [8.68, 8.388, 18.899], [7.438, 2.643, 23.727], [7.44, 9.334, 22.194], [9.187, 2.972, 21.91], [3.398, 7.81, 14.849], [9.19, 8.218, 21.91], [0.44, 9.333, 22.196], [7.435, 0.201, 23.668], [0.449, 4.189, 20.102], [9.395, 5.307, 19.446], [10.429, 9.778, 19.685], [9.186, 1.498, 23.296], [5.689, 2.972, 21.913], [9.351, 1.015, 19.793], [5.692, 5.5, 21.72], [0.771, 2.76, 16.828], [4.724, 6.638, 18.484], [6.103, 10.387, 16.375], [5.881, 1.491, 17.758], [3.942, 0.198, 23.667], [2.192, 2.969, 21.908], [0.441, 2.641, 23.72], [5.398, 0.61, 19.596], [5.688, 0.249, 21.709], [3.941, 7.893, 23.724], [7.522, 4.236, 20.002], [2.191, 8.218, 21.91], [2.734, 6.853, 16.668], [5.692, 6.747, 23.307], [5.535, 9.643, 18.266], [4.142, 5.107, 16.829], [5.689, 1.494, 23.297], [6.82, 3.917, 14.494], [4.094, 4.247, 20.154], [0.433, 0.201, 23.667], [3.949, 8.373, 18.099], [7.209, 1.693, 19.966], [2.353, 3.305, 19.512], [0.315, 4.458, 12.553], [9.967, 7.923, 17.022], [0.81, 1.682, 19.695], [7.438, 5.451, 23.684], [9.19, 6.749, 23.306], [3.938, 2.641, 23.726], [3.941, 4.085, 22.201], [2.188, 0.246, 21.714], [7.777, 9.023, 17.154], [3.941, 5.451, 23.676], [10.277, 7.12, 19.426], [7.223, 1.347, 15.379], [10.056, 4.071, 16.413], [3.855, 2.127, 14.642], [4.517, 8.788, 16.232], [0.324, 5.381, 17.762], [2.046, 6.623, 13.569], [8.899, 1.667, 18.006], [6.129, 8.981, 13.167], [8.428, 8.075, 15.669], [10.274, -0.033, 15.463], [7.645, 6.708, 19.265], [7.698, 6.468, 15.33], [3.957, 3.582, 15.638], [2.094, 0.318, 17.463], [10.5, 5.437, 15.157], [4.905, 6.168, 14.899], [0.332, 6.149, 13.437], [0.886, 7.152, 17.792], [2.761, 4.284, 17.92], [1.139, 1.058, 16.133], [9.864, 8.032, 14.378], [6.602, 5.642, 14.08], [8.632, 4.318, 17.674], [5.962, 7.236, 12.434], [4.452, 9.086, 13.643]]}, "run_times": ["melt and quench of 2 cells with the learned potential PET-MAD, 64 runs (169 atoms): 2,472 to 5,498 s each on 4 vCPUs (AMD EPYC, Intel Xeon).", "r²SCAN relaxation, 127 runs (169 atoms): 113 to 826 s each on 16 vCPUs (AMD EPYC, Intel Xeon).", "HSE06 single point, 4 runs (169 atoms): 507 to 950 s each on 16 vCPUs (AMD EPYC, Intel Xeon)."]}